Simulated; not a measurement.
{"formula": "Ac(CN2)Br", "space_group": "P2_1/m", "property": "refractive index and optical absorption", "method": {"name": "r²SCAN by independent particles, moved to HSE06's gap, without excitons, local fields, phonons or spin–orbit coupling", "program": "dft", "known_error": "In our tests on 54 crystals with direct gaps over 1.2 eV, it missed the refractive index measured below the gap by 3% on average, while Abbe numbers were about a quarter too high, and absorption near the edge was often only half the measured."}, "notes": ["Local fields, which are strong in a molecule or a molecular ion, would lower the index most along its bonds, and can halve the birefringence.", "The onsets rest on HSE06's gap, which is too narrow in such halides, and leave out excitons, which lower a real edge and so take back part of that error. In our tests on five, that gap lay from 1.5 eV under the measured edge of absorption to 0.3 above it.", "Coordinates of k are in the reciprocal axes of the conventional cell.", "The remaining notes are on the crystal's structure and ground state.", "The gap in r²SCAN is typically 20 to 30% too narrow, by our tests."], "structure": {"cell": {"a": 5.477, "b": 4.245, "c": 8.043, "beta": 99.76}, "sites": [["Ac", "2e", 0.18, 0.25, 0.2248], ["C", "2e", 0.3458, 0.25, 0.8633], ["N", "2e", 0.1259, 0.25, 0.8831], ["N", "2e", 0.5628, 0.25, 0.8482], ["Br", "2e", 0.7404, 0.25, 0.4519]], "relaxed_in": "r²SCAN", "starting_structure": "a calculated one from the Alexandria database"}, "values": {"refractive_index_at_long_wavelengths": 2.06, "electronic_permittivity": 4.23, "refractive_index_at_589_nm": 2.11, "refractive_index_at_589_nm_by_polarisation": {"along b": 1.94, "nearly perpendicular to the ab plane": 1.97, "at 9° from a": 2.38}, "birefringence_at_long_wavelengths": 0.394, "birefringence_at_589_nm": 0.436, "abbe_number": 31, "onset_of_direct_absorption_at_1_per_μm_eV": 5.26, "onset_above_band_gap_eV": 0.32, "onset_of_direct_absorption_at_10_per_μm_eV": 5.44, "direct_absorption_at_589_nm_per_μm": 0, "efficiency_of_an_ideal_solar_cell_0.5_μm_thick_by_direct_absorption_percent": 0.0}, "ground_state": {"method": "r²SCAN", "program": "dft", "energy_above_hull_meV_per_atom": 0, "magnetic_order": "none"}, "notes_on_the_results": {"notes": ["Every transition is moved up by 0.73 eV, which makes the least direct gap 5.26 eV, as in HSE06. The band gap in HSE06 is 4.94 eV, and without phonons nothing is absorbed between the two.", "The transition across r²SCAN's least direct gap, at a point near k = (0, 0.2, 0), is allowed: its Kane energy 2|p|²/m is 1.38 eV, as a mean over polarisations.", "Some polarisation reaches 1 per μm at 5.26 eV, and at 5.58 eV all of them do, a spread of 0.32 eV. The first polarisation lies at 14° from a and the last along b, 90° apart.", "Up to 12 eV, the mean ε₂, smoothed by 0.1 eV, has a peak of 7.2 at 7.9 eV."]}, "run_times": {"this_property": ["HSE06 single point with band energies (10 atoms, 36 k-points, bands at 9 k-points): 14 s on 16 vCPUs (AMD EPYC).", "r²SCAN single point with independent-particle optics, 2 runs (10 atoms, 96 k-points): 13 s (1 k-point for the optics, 47 empty bands) and 2.6 min (61 empty bands, k·p interpolation between the k-points) on 4 vCPUs (AMD EPYC).", "Together these used 15 vCPU-minutes."]}}